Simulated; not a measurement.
{"formula": "WO3", "space_group": "P2_1/c", "property": "band gap under pressure", "method": {"name": "r²SCAN, from cells of slightly less and more volume with the shape and atoms relaxed, at 0 K", "program": "dft", "known_error": "In our tests of r²SCAN on nine mostly stiff crystals without moments, the gap's dE/d ln V was on average 1.0 eV from the measured one and its dE/dP 7 meV per GPa, though a soft crystal's error per GPa can be many times that."}, "notes": ["The slopes leave out spin–orbit coupling, which can change them.", "The remaining notes are on the crystal's structure and ground state.", "The gap in r²SCAN is typically 20 to 30% too narrow, by our tests."], "caution": "Some of these results are doubtful; see the notes after them.", "values": {"gap_slope_with_pressure_meV_per_GPa": null, "gap_slope_with_log_volume_eV": null, "least_direct_gap_slope_with_log_volume_eV": null, "hydrostatic_bulk_modulus_GPa": null}, "structure": {"cell": {"a": 7.341, "b": 7.554, "c": 10.603, "beta": 133.12}, "sites": [["W", "4e", 0.0331, 0.0301, 0.2807], ["W", "4e", 0.4688, 0.5255, 0.7168], ["O", "4e", 0.0229, 0.2406, 0.7353], ["O", "4e", 0.2134, 0.0106, 0.9951], ["O", "4e", 0.2238, 0.0355, 0.5055], ["O", "4e", 0.2787, 0.5339, 0.2787], ["O", "4e", 0.2801, 0.5336, 0.7807], ["O", "4e", 0.5026, 0.7405, 0.2206]], "relaxed_in": "r²SCAN", "starting_structure": "a measured one from the Crystallography Open Database"}, "ground_state": {"method": "r²SCAN", "program": "dft", "energy_above_hull_meV_per_atom": 0, "band_gap_eV": 2.04, "band_gap_with_spin_orbit_eV": 1.96, "magnetic_order": "none"}, "notes_on_the_results": {"notes": ["Under pressure the cell has a strain that costs next to nothing, so no slope is given.", "Its elastic constants didn't settle whether the structure is mechanically stable, and these results are for it with its symmetry kept."]}, "run_times": {"this_property": ["r²SCAN relaxation in a fixed cell, 5 runs (32 atoms, 96 k-points): from 19 s (4 steps) to 77 s (12 steps) on 16 vCPUs (AMD EPYC), summing to 3.9 min."]}}